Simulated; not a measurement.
{"formula": "NaInO2", "space_group": "R-3m", "property": "relaxed structure and ground state", "method": {"name": "revPBE", "program": "dft", "in_general": "The crystal is relaxed with density functional theory in a plane-wave PAW code, using revPBE, a GGA functional, with spin. DFT starts from a learned potential's guess (PET-MAD or PET-OMat) where that lies near the starting structure, and from the starting structure too where the guess goes far. A few collinear magnetic orders are tried wherever a moment survives, and the relaxation keeps the starting symmetry unless such an order lowers it. All this is at 0 K, for perfectly ordered crystals, without zero-point energy, spin–orbit coupling, a Hubbard U or long-range dispersion forces."}, "structure": {"cell": {"a": 3.308, "c": 16.852}, "sites": [["Na", "3a", 0, 0, 0], ["In", "3b", 0, 0, 0.5], ["O", "6c", 0, 0, 0.2372]], "relaxed_in": "revPBE", "starting_structure": "a calculated one from the Materials Project", "before_relaxation": {"space_group": "R-3m", "cell": {"a": 3.246, "c": 16.278}, "sites": [["Na", "3a", 0, 0, 0], ["In", "3b", 0, 0, 0.5], ["O", "6c", 0, 0, 0.2384]]}}, "values": {"volume_Å3_per_atom": 13.3, "density_g_per_cm3": 5.3, "formation_energy_eV_per_atom": -1.492, "band_gap_eV": 1.91, "least_direct_gap_eV": 1.96, "magnetic_order": "none"}, "notes_on_the_results": {"notes": ["Relaxed NaInO₂: space group R-3m, 4 atoms in the primitive cell, 13.30 Å³ per atom, 5.30 g/cm³", "Neighbours: Na has 6 O at 2.50 Å [NaO₆ octahedron, angles 83 to 97°]. In has 6 O at 2.25 Å [InO₆ octahedron, angles 85 to 95°]. O has 3 In at 2.25 Å and 3 Na at 2.50 Å. The shortest Na–Na distance is 3.31 Å, In–In 3.31 Å and Na–In 3.40 Å.", "Formation energy: −1.492 eV per atom, from bcc Na (space group Im-3m), tetragonal In (space group I4/mmm) and O₂ molecules.", "Magnetism: no moments survive from a start with parallel spins.", "Band gap (revPBE): 1.91 eV, indirect, from the zone-boundary point k = (0, 0, 1.5) to Γ. The least direct gap is 1.96 eV, at Γ. Here k is in the reciprocal axes of the conventional cell."]}, "run_times": {"this_calculation": ["revPBE single point, 2 runs (4 atoms): 4 s (864 k-points) and 5 s (196 k-points, spin-polarised) on 4 vCPUs (AMD EPYC).", "revPBE relaxation (4 atoms, 196 k-points, 7 steps): 5 s on 4 vCPUs (AMD EPYC).", "revPBE single point with band energies, 2 runs (4 atoms, 196 k-points): 3 s (bands at 150 k-points) and 3 s (bands at 19 k-points) on 4 vCPUs (AMD EPYC).", "Together these used 80 vCPU-seconds."]}}